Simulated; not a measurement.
{"formula": "LaCuOSe", "space_group": "P4/nmm", "property": "dielectric response", "method": {"name": "r²SCAN perturbation theory, at 0 K", "program": "dft", "known_error": "In our tests against measurements, in r²SCAN, electronic permittivities over 5, in transition metals' compounds, were typically 16% too high (12 crystals), and static ones under 20 in those compounds were 13% off (10, mostly measured at room temperature)."}, "notes": ["Our six compounds of Cu had electronic permittivities 15 to 38% too high.", "The indices and the reflectance, at normal incidence, hold well below the gap and above the vibrations, and the polarisability is by Clausius and Mossotti's relation. A single permittivity is a mean over directions, and the single index and the reflectance follow from the mean electronic permittivity. The principal indices are listed lowest first, and the birefringence is their spread.", "Tensors have x along a and y in the plane of a and b, and a Born tensor is that of the atom at its site's listed position, with a row for each direction of the field.", "The listed frequencies are harmonic, at Γ and transverse, with each degenerate set given once. Stability away from Γ wasn't calculated.", "The remaining notes are on the crystal's structure and ground state.", "r²SCAN puts Cu's and Ag's filled d levels too high, so such a compound's gap is typically 0.6 to 1.1 eV too narrow, and can close."], "structure": {"origin_choice": 2, "cell": {"a": 4.057, "c": 8.819}, "sites": [["La", "2c", 0.25, 0.25, 0.3597], ["Cu", "2a", 0.75, 0.25, 0], ["O", "2b", 0.75, 0.25, 0.5], ["Se", "2c", 0.25, 0.25, 0.8331]], "relaxed_in": "r²SCAN", "starting_structure": "a measured one from the Crystallography Open Database"}, "values": {"static_permittivity": 19.7, "electronic_permittivity": 7.15, "ionic_permittivity": 12.5, "refractive_index": 2.67, "principal_refractive_indices": [2.536, 2.741, 2.741], "birefringence": 0.205, "reflectance_below_the_gap": 0.208, "electronic_polarisability_Å3_per_formula_unit": 11.6, "static_permittivity_tensor": [[21.2, 0, 0], [0, 21.2, 0], [0, 0, 16.7]], "electronic_permittivity_tensor": [[7.51, 0, 0], [0, 7.51, 0], [0, 0, 6.43]], "born_charges_e": [{"site": "La", "mean": 4.71, "tensor": [[4.62, 0, 0], [0, 4.62, 0], [0, 0, 4.89]]}, {"site": "Cu", "mean": 0.84, "tensor": [[1.04, 0, 0], [0, 1.04, 0], [0, 0, 0.45]]}, {"site": "O", "mean": -3.29, "tensor": [[-3.15, 0, 0], [0, -3.15, 0], [0, 0, -3.57]]}, {"site": "Se", "mean": -2.26, "tensor": [[-2.51, 0, 0], [0, -2.51, 0], [0, 0, -1.76]]}], "infrared_active_frequencies_cm-1": [64, 89, 118, 140, 301, 442], "permittivity_that_each_adds": [0.98, 1.31, 4.51, 1.1, 3.6, 1.01], "other_optical_frequencies_cm-1": [42, 96, 118, 159, 169, 202, 301, 436], "highest_polar_longitudinal_frequency_cm-1": 541}, "ground_state": {"method": "r²SCAN", "program": "dft", "energy_above_hull_meV_per_atom": 0, "magnetic_order": "none"}, "notes_on_the_results": {"notes": ["Of the 12.5 that the ions add to the mean permittivity, 4.51 comes from the vibration at 118 cm⁻¹ (kinetic energy 65% Se and 30% Cu), 3.60 from that at 301 cm⁻¹ (91% O) and 1.31 from that at 89 cm⁻¹ (46% La, 31% Cu and 21% Se). The lowest vibration that adds 0.1 or more is at 64 cm⁻¹ (49% Cu and 40% La), and adds 0.98. The polar vibrations' mean frequency, weighted by what each adds and taken over inverse squares, is 122 cm⁻¹.", "The lowest optical vibration's kinetic energy is 69% Cu and 30% Se, and the highest one's 92% O.", "The structure's symmetry forbids piezoelectricity."]}, "run_times": {"this_property": ["r²SCAN DFPT Γ-point phonons, permittivity and Born charges with their ground state (8 atoms, 100 k-points, 400-point k-mesh for the field's response in a reduced basis): 2.1 min on 16 vCPUs (Intel Xeon)."]}}